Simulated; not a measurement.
{"formula": "BaMgRu2O8", "space_group": "P-3", "property": "effective masses", "method": {"name": "r²SCAN without spin–orbit coupling or phonons, as the bare bands' conductivity masses, averaged over each edge's carriers at 300 K", "program": "The DFT code and BoltzTraP2 26.3.1", "known_error": "We have no test on magnets or on bands as narrow as its electrons' and holes', whose masses depend strongly on the functional, and whose real carriers often hop as small polarons."}, "notes": ["A carrier's mass is the harmonic mean over directions.", "The distance to the next band is the least at one k-point, among the states within 0.1 eV of the edge.", "The moments are held in their order, which a real crystal may have lost at 300 K. Another order, even of nearly the same energy, can halve or double a heavy mass.", "Values are capped at 50 mₑ. A heavier mass is only rough, and the interpolation's noise can make it far too light.", "The remaining notes are on the crystal's structure and ground state.", "r²SCAN can choose the wrong magnetic order, or give one to a crystal that really has none."], "caution": "Some of these results are doubtful; see the notes after them.", "values": {"electron_mass_mₑ": 14, "electron_masses_by_direction_mₑ": {"in the ab plane": 9.1, "along c": "over 50"}, "electron_density_of_states_mass_mₑ": 11, "effective_density_of_conduction_states_at_300_K_per_cm3": 8.7e+20, "distance_to_the_next_conduction_band_of_its_spin_eV": 0.02, "hole_mass_mₑ": 33, "hole_masses_by_direction_mₑ": {"in the ab plane": 22, "along c": "over 50"}, "hole_density_of_states_mass_mₑ": 29, "effective_density_of_valence_states_at_300_K_per_cm3": 3.9e+21, "distance_to_the_next_valence_band_of_its_spin_eV": 0.0}, "structure": {"cell": {"a": 5.39, "c": 7.398}, "sites": [["Ba", "1a", 0, 0, 0], ["Mg", "1b", 0, 0, 0.5], ["Ru", "2d", "1/3", "2/3", 0.2697], ["O", "2d", "1/3", "2/3", 0.0304], ["O", "6g", 0.0546, 0.3182, 0.3242]], "relaxed_in": "r²SCAN", "starting_structure": "a calculated one from the Alexandria database"}, "ground_state": {"method": "r²SCAN", "program": "dft", "energy_above_hull_meV_per_atom": 95, "magnetic_order": "antiferromagnetic"}, "notes_on_the_results": {"notes": ["Electrons: 9.14 mₑ in the ab plane and 460 along c, with a harmonic mean of 13.6. Their density-of-states mass, with all bands and valleys, is 10.6 mₑ. At the edge's own wavevector, the next band of its spin lies 0.14 eV higher. Among the states within 0.1 eV of the edge, that vertical distance falls to about 0.02 eV.", "Holes: 22.3 mₑ in the ab plane and over 3700 along c, with a harmonic mean of 33.3. Their density-of-states mass, with all bands and valleys, is 29.2 mₑ. At the edge's own wavevector, the next band of its spin lies 0.04 eV lower. Among the states within 0.1 eV of the edge, that vertical distance falls to zero.", "The gap of these bands, 1.29 eV, is well under HSE06's, 2.59, so their edges may be other states than the real ones, or have other shapes.", "The magnetic cell is twice as large as the crystal's primitive cell. That folds the bands, so the next band can be the same one, brought from another wavevector.", "The remaining notes are on the crystal's structure and ground state.", "Without a U, the gap in r²SCAN of a compound with moments on an open d shell can be several times too narrow.", "The ground state leaves out spin–orbit coupling, which is strong on Ru, and can change or remove the moments, and with them the order and any gap."]}, "run_times": {"this_property": ["r²SCAN single point with band energies, 5 runs (24 atoms, 96 k-points, spin-polarised): from 14 s (bands at 2 k-points) to 86 s (bands at 320 k-points) on 16 vCPUs (AMD EPYC), summing to 4.1 min.", "BoltzTraP2, band interpolation and Boltzmann transport (24 atoms, 16 bands, 167 irreducible k-points): 6 s on 4 vCPUs (AMD EPYC).", "Together these used 66 vCPU-minutes."]}}